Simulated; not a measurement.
{"formula": "CsK3Zn2Sn2", "space_group": "Pm", "property": "Bader charges", "method": {"name": "r²SCAN, with Bader's analysis of the density", "program": "our DFT code", "known_error": "In our tests on over 100 crystals, our DFT code's and VASP's mean charges of an element differed by 0.01 e in the median, and by about 0.3 e at most, in perchlorates, where our DFT code's match a calculation with all the electrons."}, "notes": ["A Bader charge is not an oxidation state: in a salt it's usually smaller, and in an alloy it also counts how the atoms share the space.", "Our own script averages the atoms' charges, and gives any maximum of the density on a bond between two like atoms of a non-metal or metalloid to those atoms.", "The values leave out spin–orbit coupling."], "values": {"mean_charges_e": {"Cs": 0.64, "K": 0.74, "Zn": -0.26, "Sn": -1.17}, "mean_basin_volumes_Å3": {"Cs": 42.6, "K": 26.5, "Zn": 32.2, "Sn": 57.6}}, "structure": {"cell": {"a": 6.631, "b": 6.468, "c": 7.378, "beta": 107.6}, "sites": [["Cs", "1a", 0, 0, 0], ["K", "1a", 0.3463, 0, 0.6751], ["K", "1b", 0.0871, 0.5, 0.345], ["K", "1b", 0.7411, 0.5, 0.6715], ["Zn", "2c", 0.5523, 0.2518, 0.177], ["Sn", "1a", 0.7634, 0, 0.4371], ["Sn", "1b", 0.327, 0.5, 0.9213]], "relaxed_in": "r²SCAN", "starting_structure": "a calculated one from the Open Quantum Materials Database"}, "ground_state": {"method": "r²SCAN", "program": "our DFT code", "energy_above_hull_meV_per_atom": 13, "magnetic_order": "none"}, "notes_on_the_results": {"notes": ["The remaining notes are on the crystal's structure and ground state.", "At its size, the gap in r²SCAN is typically 20 to 40% too narrow, by our tests, and can be under half the real one."]}, "run_times": {"this_property": ["Our DFT code, r²SCAN single point with Bader charges (8 atoms, 150 k-points): 26 s on 4 vCPUs (AMD EPYC)."]}}